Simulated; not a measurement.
{"formula": "Y3Co2Ge4", "space_group": "C2/m", "property": "electric field gradients and quadrupole couplings", "method": {"name": "r²SCAN", "program": "dft", "known_error": "In our tests on 74 crystals, none a known magnet or with a U, 83 quadrupole couplings lay typically 10% from the measured ones, but small ones can be far off, and in four salts with nearly degenerate d orbitals Fe's Mössbauer splittings were mostly 1.6 to 3 times too large."}, "notes": ["The gradients are for atoms at rest. Vzz is the tensor's principal value of largest size. A coupling is the size of eQVzz/h, for the isotope's tabulated quadrupole moment Q (Stone, IAEA, INDC(NDS)-0833, 2021). A site's number counts its element's sites in the structure's order.", "The gradients are those of the magnetic state, whose order, uneven filling of the orbitals or slight distortion can give a site a gradient or an asymmetry that the structure's symmetry forbids. Where it makes a site's atoms differ, the largest is given. An NQR line leaves out the hyperfine field of that order, which would split it.", "The remaining notes are on the crystal's structure and ground state.", "A crystal with this formula and space group has been made, but this one began from another, predicted structure, and needn't have the same arrangement of atoms.", "r²SCAN puts the magnetic metals Cr, Fe and Co too low in energy beside many of their compounds, so one that has been made can seem unstable, most of all where that element is among its competing phases.", "r²SCAN can give a metal moments that are too large, or that the real one lacks, and can choose the wrong order."], "caution": "Some of these results are doubtful; see the notes after them.", "values": {"sites": {"Y1": {"Vzz_1e21_V_per_m2": 6.28, "asymmetry": 0.54}, "Y2": {"Vzz_1e21_V_per_m2": -3.3, "asymmetry": 0.07}, "Co": {"Vzz_1e21_V_per_m2": 3.94, "asymmetry": 0.88, "Vzz_axis": "at 86° to its shortest bond (to Ge)", "isotope": "59Co", "quadrupole_coupling_size_MHz": 40.0, "highest_NQR_line_MHz": 7.86}, "Ge1": {"Vzz_1e21_V_per_m2": -11.3, "asymmetry": 0.6, "isotope": "73Ge", "quadrupole_coupling_size_MHz": 53.6, "highest_NQR_line_MHz": 8.67}, "Ge2": {"Vzz_1e21_V_per_m2": 8.86, "asymmetry": 0.55, "isotope": "73Ge", "quadrupole_coupling_size_MHz": 42.0, "highest_NQR_line_MHz": 6.82}}}, "structure": {"cell": {"a": 10.817, "b": 4.075, "c": 8.154, "beta": 101.52}, "sites": [["Y", "2a", 0, 0, 0], ["Y", "4i", 0.3383, 0, 0.3449], ["Co", "4i", 0.3937, 0, 0.7216], ["Ge", "4i", 0.06, 0, 0.377], ["Ge", "4i", 0.2824, 0, 0.926]], "relaxed_in": "r²SCAN", "starting_structure": "a calculated one from the Alexandria database"}, "ground_state": {"method": "r²SCAN", "program": "dft", "energy_above_hull_meV_per_atom": 84, "magnetic_order": "antiferromagnetic"}, "notes_on_the_results": {"notes": ["By Löwdin's projections, Co's d orbitals hold 7.94 electrons, and dxy + dx²−y² − (dxz + dyz)/2 − dz² is −0.07, with z along the axis of Vzz. These counts move charge from anions to cations, so they compare only between sites with like neighbours, and to about 0.03 electron. A positive imbalance makes Vzz more positive, but uneven p orbitals, which aren't counted, often outweigh it.", "At Y1, Y2, Ge1 and Ge2, a coarser mesh of k-points may change the gradient by up to a quarter, or by 0.04 × 10²¹ V/m² where it is small.", "Where the asymmetry is near 1, Vzz's sign and axis say little.", "The remaining notes are on the crystal's structure and ground state.", "Another structure of this formula, one from the Materials Project in space group C2/m too but with its atoms arranged differently, lies 63 meV per atom below the crystal."]}, "run_times": {"this_property": ["r²SCAN single point with electric field gradients, 2 runs (18 atoms, spin-polarised): 69 s (288 k-points) and 3.3 min (648 k-points) on 16 vCPUs (Intel Xeon).", "r²SCAN single point (18 atoms, 288 k-points, spin-polarised): 88 s on 16 vCPUs (Intel Xeon).", "Together these used 94 vCPU-minutes."]}}